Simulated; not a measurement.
{"formula": "RbZnF3", "space_group": "Pm-3m", "property": "relaxed structure and formation energy", "method": {"name": "r²SCAN", "program": "dft", "known_error": "On oxides and halides in our tests, it missed measured formation enthalpies by 0.07 eV per atom and volumes by 1% on average. Its competing phases and elements may have used any of our builds. Put on one zero, their energies agreed within 0.13 meV per atom in nine of ten, but about one magnetic run in fifty ended in another state."}, "notes": ["A learned potential took the relaxation's first steps, and DFT finished it. No distortion of lower symmetry was looked for, except any that an order of spins or orbitals brings, so the crystal may be unstable against one.", "The hull is built from a list of measured and predicted phases of these elements, in the same method. Most of those were relaxed by a learned potential and then loosely by DFT, which in a few left the potential's cell as it was.", "The formation energy is relative to bcc Rb, hcp Zn and F₂ molecules.", "The gap of a halide in r²SCAN is typically 25 to 35% too narrow, by our tests."], "structure": {"cell": {"a": 4.107}, "sites": [["Rb", "1a", 0, 0, 0], ["Zn", "1b", 0.5, 0.5, 0.5], ["F", "3c", 0, 0.5, 0.5]], "relaxed_in": "r²SCAN", "before_relaxation": {"source": "a calculated one from the Open Quantum Materials Database", "space_group": "Pm-3m", "cell": {"a": 4.082}, "sites": [["Rb", "1a", 0, 0, 0], ["Zn", "1b", 0.5, 0.5, 0.5], ["F", "3c", 0, 0.5, 0.5]]}}, "values": {"formation_energy_eV_per_atom": -2.817, "energy_above_hull_meV_per_atom": 0, "cohesive_energy_eV_per_atom": 3.79, "band_gap_eV": 4.66, "gap_is_direct": false, "least_direct_gap_eV": 6.22, "density_g_per_cm3": 4.98, "volume_Å3_per_atom": 13.86, "magnetic_order": "none", "dimensions_of_bonding": 3, "is_polar": false, "nearest_neighbours_Å": {"Zn–F": 2.05, "Rb–F": 2.9}, "neighbours": {"Rb": "12 F at 2.90 Å [RbF₁₂ cuboctahedron]", "Zn": "6 F at 2.05 Å [ZnF₆ octahedron]", "F": "2 Zn at 2.05 Å (180° apart) and 4 Rb at 2.90 Å"}, "shortest_distances_of_other_pairs_Å": {"Rb–Zn": 3.56}, "lowest_mixture_of_other_formulas": [{"formula": "Rb4Zn3F10", "space_group": "I4/mmm", "share_of_atoms": 0.85, "formation_energy_eV_per_atom": -2.833, "structure_is_from": "Alexandria"}, {"formula": "ZnF2", "space_group": "P4_2/mnm", "share_of_atoms": 0.15, "formation_energy_eV_per_atom": -2.591, "structure_is_from": "the Materials Project"}], "energy_above_that_mixture_meV_per_atom": -20}, "measured": ["Measured on RbZnF3 (P63/mmc): volume 14.50 Å³/atom (diffraction)."], "notes_on_the_results": {"notes": ["Through its 6 F, Zn shares corners with 6 Zn (Zn–F–Zn 180°). That count leaves out Rb.", "Another structure of this formula, a measured one (COD 1526421) in space group P6_3/mmc, lies 4 meV per atom above the crystal, which counts as a tie, and its volume is about 4% larger.", "The relaxed crystal is itself among the listed phases, one built by analogy with a form of RbMgF₃.", "No moments survive from a start with parallel spins.", "The band gap is indirect, from R to Γ. The least direct gap lies at Γ."]}, "run_times": {"relaxation_and_ground_state": ["The learned potential PET-MAD, first guess at the structure, which DFT may not use (5 atoms): 8 s on 4 vCPUs (AMD EPYC).", "r²SCAN single point, 2 runs (5 atoms): 5 s (128 k-points, spin-polarised) and 5 s (9×9×9 k-mesh) on 4 vCPUs (Intel Xeon).", "r²SCAN relaxation (5 atoms, 128 k-points, 5 steps): 6 s on 4 vCPUs (Intel Xeon).", "r²SCAN single point with band energies, 2 runs (5 atoms, 128 k-points): 5 s (bands at 4 k-points) and 6 s (bands at 49 k-points) on 4 vCPUs (Intel Xeon).", "Together these used 2.3 vCPU-minutes."]}}